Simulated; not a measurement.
{"formula": "H9Si3N", "space_group": "P-1", "property": "relaxed structure and formation energy", "method": {"name": "r²SCAN+rVV10", "program": "dft", "known_error": "On molecular and organic crystals with hydrogen in our tests, none with a Hubbard U, it put 14 formation energies 0.1 eV per atom below their measured enthalpies, and made volumes 5% too small, on average. Its competing phases and elements may have used any of our builds. Put on one zero, their energies agreed within 0.13 meV per atom in nine of ten, but about one magnetic run in fifty ended in another state."}, "notes": ["The hull is built from a list of measured and predicted phases of these elements, in the same method. Most of those were relaxed by a learned potential and then loosely by DFT, which in a few left the potential's cell as it was.", "The formation energy leaves out zero-point energy, which matters with so much hydrogen.", "The cohesive energy is relative to free atoms, and not to free molecules.", "A label such as H1 counts that element's sites, in the structure's order.", "Our list of phases has no other structure of this formula, so none was compared.", "In a crystal of molecules, the gap in r²SCAN+rVV10 was typically 35 to 45% narrower than by G₀W₀ in our tests."], "values": {"formation_energy_eV_per_atom": -0.156, "energy_above_hull_meV_per_atom": 28, "cohesive_energy_eV_per_atom": 3.25, "band_gap_eV": 4.37, "gap_is_direct": false, "least_direct_gap_eV": 4.76, "density_g_per_cm3": 1.2, "volume_Å3_per_atom": 11.42, "magnetic_order": "none", "dimensions_of_bonding": 0, "is_polar": false, "nearest_neighbours_Å": {"H–Si": 1.48, "N–Si": 1.73}, "neighbours": {"N": "3 Si (1 at 1.73 and 2 at 1.74 Å)", "H1, H2, H3, H4, H5, H6, H7, H8 and H9": "1 Si at 1.48 to 1.49 Å", "Si1, Si2 and Si3": "3 H at 1.48 to 1.49 Å and 1 N at 1.73 to 1.74 Å [SiH₃N tetrahedron]"}, "shortest_distances_of_other_pairs_Å": {"Si–Si": 2.99}, "lowest_mixture_of_other_formulas": [{"formula": "H2", "space_group": "I4/mmm", "share_of_atoms": 0.692, "formation_energy_eV_per_atom": -0.004, "structure_is_from": "the Materials Project"}, {"formula": "Si", "share_of_atoms": 0.173}, {"formula": "Si3N4", "space_group": "P6_3/m", "share_of_atoms": 0.135, "formation_energy_eV_per_atom": -1.343, "structure_is_from": "the Materials Project"}], "energy_above_that_mixture_meV_per_atom": 28}, "measured": ["Measured at 115 K: a = 6.840 Å, b = 6.870 Å, c = 8.170 Å, α = 95.50°, β = 98.60° and γ = 119.10° (Journal of the Chemical Society. Dalton Transactions, Inorganic Chemistry, page 563, 1984; COD 4031379). The relaxed volume is 8.7% smaller. In the measured cell, the relaxed fractional coordinates put every atom but H within 0.12 Å of its measured place, and every H within 0.48 Å. A measured place of H is often rough, above all where it was found with X-rays, which hardly see H and put it too near the atom that it is bonded to.", "Measured: volume 12.51 Å³/atom (diffraction)."], "structure": {"cell": {"a": 6.681, "b": 6.782, "c": 7.748, "alpha": 93.28, "beta": 99.69, "gamma": 119.57}, "sites": [["N", "2i", -0.0008, 0.0148, 0.2515], ["H", "2i", 0.1306, 0.6804, 0.7465], ["H", "2i", 0.2241, 0.4211, 0.148], ["H", "2i", 0.1916, 0.7932, 0.4151], ["H", "2i", 0.1823, 0.7955, 0.1047], ["H", "2i", 0.2367, 0.4231, 0.46], ["H", "2i", 0.3102, 0.4221, 0.8103], ["H", "2i", 0.4153, 0.1765, 0.6573], ["H", "2i", 0.4257, 0.1822, 0.9689], ["H", "2i", 0.4464, 0.148, 0.3151], ["Si", "2i", 0.086, 0.3037, 0.28], ["Si", "2i", 0.2107, 0.9346, 0.2719], ["Si", "2i", 0.2976, 0.1969, 0.7985]], "relaxed_in": "r²SCAN+rVV10", "before_relaxation": {"source": "a measured one from the Crystallography Open Database", "space_group": "P-1", "cell": {"a": 6.84, "b": 6.87, "c": 8.17, "alpha": 95.5, "beta": 98.6, "gamma": 119.1}, "sites": [["N", "2i", 0.0065, 0.0142, 0.2516], ["H", "2i", 0.109, 0.702, 0.744], ["H", "2i", 0.167, 0.376, 0.143], ["H", "2i", 0.199, 0.812, 0.383], ["H", "2i", 0.217, 0.823, 0.124], ["H", "2i", 0.241, 0.405, 0.442], ["H", "2i", 0.282, 0.404, 0.819], ["H", "2i", 0.365, 0.197, 0.677], ["H", "2i", 0.39, 0.179, 0.933], ["H", "2i", 0.436, 0.135, 0.318], ["Si", "2i", 0.0849, 0.2981, 0.285], ["Si", "2i", 0.2172, 0.9423, 0.2674], ["Si", "2i", 0.2796, 0.1958, 0.7948]]}}, "notes_on_the_results": {"notes": ["DFT reaches this structure both by itself and after a learned potential has taken the relaxation's first steps. No distortion of lower symmetry was looked for, except any that an order of spins or orbitals brings, so the crystal may be unstable against one.", "Its volume ends 9% smaller than in the measured structure from which it began. The calculation leaves out thermal and zero-point expansion.", "Through its 1 N and 3 H, each Si shares corners with 2 Si (Si–N–Si 119 to 121°).", "The strongest bonds, judged by their lengths, form separate H₉Si₃N groups, and the shortest contact between those is H–H at 2.59 Å. Between atoms other than H it is N–N at 3.87 Å.", "The formation energy is relative to N₂ molecules, H₂ molecules and diamond Si.", "No moments survive from a start with parallel spins.", "The band gap is indirect, from the zone-boundary point k = (0.5, −0.5, 0) to Γ. The least direct gap lies at Γ. Here k is in the reciprocal axes of the conventional cell."]}, "run_times": {"relaxation_and_ground_state": ["The learned potential PET-MAD, first guess at the structure, which DFT may not use (26 atoms): 18 s on 4 vCPUs (AMD EPYC).", "r²SCAN+rVV10 single point, 2 runs (26 atoms, 32 k-points, spin-polarised): 5 to 6 s each on 16 vCPUs (AMD EPYC).", "r²SCAN+rVV10 relaxation, 5 runs (26 atoms): from 7 s (48 k-points, 2 steps) to 13 s (32 k-points, 10 steps) on 16 vCPUs (AMD EPYC), summing to 51 s.", "r²SCAN+rVV10 single point with band energies, 2 runs (26 atoms, 48 k-points): 6 s (bands at 14 k-points) and 9 s (bands at 125 k-points) on 16 vCPUs (AMD EPYC).", "Together these used 22 vCPU-minutes."]}}